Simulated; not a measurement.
{"property": "how strain changes a point defect's energies", "host": "fcc Pt", "formula": "Pt", "defect": "In on a site of Pt", "symbol": "In_Pt", "method": "Plane-wave PAW DFT, in a supercell of 108 sites with 6×6×6 k-points, Methfessel–Paxton smearing of 0.2 eV and the defect's own symmetry, at 0 K and without vibrations, dispersion or spin–orbit coupling. It started on that site and was rattled and relaxed, and no other site was searched. PBEsol relaxed the atoms to 0.005 eV/Å without strain, and to 0.01 at each strain of the series. r²SCAN and RPBE each moved the atoms again, without strain. Each method has its own lattice and elastic constants, and its cutoff's middle is 390 eV in PBEsol, 570 eV in r²SCAN and 390 eV in RPBE. Each relaxed cell was searched for lower electronic states of that symmetry. A strained one starts from the unstrained structure and magnetic order, so another form may come lower under strain. Dipoles come from the stress less the perfect supercell's, averaged over the defect's own symmetry.", "known_error": "On about 4×4×4 k-points the main method (PBEsol, or RPBE in Fe, Co and Ni) missed 63 measured volumes of solutes and vacancies in elemental metals by just over 25% of their mean size on average, with every clear sign right, which narrowly fails a mark that was set beforehand. It was worst in iron and for both vacancies that were checked, whose contractions came out about twice the measured ones. No compound was checked. The series' departures from straight lines depend on the k-mesh, and are unsure.", "definitions": "Strain and stress are positive in tension. The conventional cell's a lies along x and its b in the plane of x and y, and tensors are listed as xx, yy, zz, yz, xz and xy. The elastic dipole is minus the formation energy's slope in the strain, with the atoms' chemical potentials fixed. The relaxation volume is that energy's slope in the pressure, where 1 Å³ is 6.24 meV/GPa. It's the crystal's change of volume at a fixed number of sites. An atom's listed neighbours are only its nearest, and may leave out bonds that are over about a tenth longer. Under biaxial strain the crystal is a film on the named plane with a free face, and under uniaxial stress a bar along the named direction with free sides, both by linear elasticity.", "notes": ["r²SCAN has no value for the defect, since the perfect supercell fell into another electronic state."], "host_crystal": {"space_group": "Fm-3m", "a_b_c_Å": {"PBEsol": [3.918, 3.918, 3.918], "r²SCAN": [3.94, 3.94, 3.94], "RPBE": [3.992, 3.992, 3.992]}, "volume_per_atom_Å3": {"PBEsol": 15.03, "r²SCAN": 15.29, "RPBE": 15.91}, "bulk_modulus_GPa": {"PBEsol": 288, "r²SCAN": 272, "RPBE": 231}, "elastic_constants_in_PBEsol_GPa": {"C11": 359, "C12": 253, "C44": 76}}, "structure_in_PBEsol": {"point_group_within_0.04_Å": "m-3m", "in_words": "One In has 12 Pt at 2.79 Å, and lies on a site of Pt, which in the perfect crystal has 12 neighbours at a mean 2.77 Å.", "nearest_atoms_Å": ["In 0.00 0.00 0.00", "Pt 1.97 1.97 0.00", "Pt 1.97 0.00 1.97", "Pt 1.97 0.00 -1.97", "Pt -1.97 1.97 0.00", "Pt -1.97 -1.97 0.00", "Pt 0.00 -1.97 -1.97", "Pt -1.97 0.00 1.97", "Pt 0.00 1.97 1.97", "Pt 0.00 -1.97 1.97", "Pt 1.97 -1.97 0.00", "Pt -1.97 0.00 -1.97", "Pt 0.00 1.97 -1.97"]}, "Bader_charges_and_volumes_in_PBEsol": "In +1.05 e and 12.3 Å³", "elastic_dipole_eV": {"PBEsol": [6.3, 6.3, 6.3, 0.0, 0.0, 0.0], "RPBE": [5.8, 5.8, 5.8, 0.0, 0.0, 0.0]}, "relaxation_volume_Å3": {"PBEsol": 3.5, "RPBE": 4.0}, "slopes_of_the_formation_energy": {"meV_per_%_of_biaxial_strain": {"(1 1 1)": {"PBEsol": -49, "RPBE": -43}}, "meV_per_%_of_strain_under_uniaxial_stress": {"[1 0 0]": {"PBEsol": -11, "RPBE": -10}}}, "agreement_of_the_methods": "Each of the defect's volumes and slopes has 2 methods. Of the 3 that aren't close to zero, they agree on every sign, and their range is a median 12% of the largest size.", "series_in_PBEsol": {"hydrostatic_pressure": {"volume_change_%": [-1.5, 0.0, 1.5], "pressure_GPa": [4.5, 0.0, -4.13], "defect": {"change_in_formation_energy_meV": [94, 0, -94], "mean_distance_from_In_to_its_12_nearest_Pt_Å": [2.77, 2.785, 2.8]}}, "biaxial_strain_on_(1 1 1)": {"strain_%": [-2.0, -1.0, 0.0, 1.0, 2.0], "stress_GPa": [-8.05, -3.65, 0.0, 3.17, 6.1], "volume_change_per_unit_strain": 0.78, "defect": {"change_in_formation_energy_meV": [120, 55, 0, -42, -69], "mean_distance_from_In_to_its_12_nearest_Pt_Å": [2.77, 2.777, 2.785, 2.793, 2.802]}}, "uniaxial_stress_along_[1 0 0]": {"strain_%": [-1.0, 0.0, 1.0], "stress_GPa": [-1.44, 0.0, 1.56], "volume_change_per_unit_strain": 0.17, "defect": {"change_in_formation_energy_meV": [11, 0, -11], "mean_distance_from_In_to_its_12_nearest_Pt_Å": [2.784, 2.785, 2.787]}}}, "run_times": ["PBEsol relaxation, in the DFT code (108 atoms): 78 s on 32 vCPUs (Intel Xeon).", "PBEsol relaxation and search for lower states of the perfect supercell, in the DFT code (108 atoms): 134 s on 32 vCPUs (AMD EPYC).", "PBEsol relaxation and search for lower states, in the DFT code (108 atoms): 145 s on 32 vCPUs (AMD EPYC).", "PBEsol relaxations and searches for lower states under strain of the perfect supercell, in the DFT code, 3 runs (108 atoms): 250 to 913 s each on 32 vCPUs (AMD EPYC).", "PBEsol relaxations and searches for lower states under strain, in the DFT code, 3 runs (108 atoms): 488 to 1,815 s each on 32 vCPUs (Intel Xeon).", "r²SCAN relaxation and search for lower states of the perfect supercell, in the DFT code (108 atoms): 487 s on 32 vCPUs (Intel Xeon).", "r²SCAN relaxation and search for lower states, in the DFT code (108 atoms): 2,809 s on 32 vCPUs (Intel Xeon).", "RPBE relaxation and search for lower states of the perfect supercell, in the DFT code (108 atoms): 155 s on 32 vCPUs (AMD EPYC).", "RPBE relaxation and search for lower states, in the DFT code (108 atoms): 366 s on 32 vCPUs (AMD EPYC)."]}